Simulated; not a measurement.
{"material": "amorphous C₇₂Si₂₈ at 2.176 g/cm³", "nominal_atomic_percent": {"C": 72.0, "Si": 28.0}, "how_its_cells_were_made": "Learned potentials (NEPs) cooled 6 melts of about 100 atoms (starting temperature 3700 to 4000 K) at 8.4 to 140 K/ps, at the stated density. Of several coolings of each, the amorphous one of lowest energy was annealed by the learned potential PET-MAD. The amorphous ones were 4 from NEP89. VASP, in r²SCAN+rVV10 without spin, then relaxed each glass's atoms at 0 K. Springs hindered gas molecules from forming while it was hot. The density is an input. So fast a quench leaves far more dangling bonds than a real film has, and the composition may really crystallise or unmix.", "cell": "Number 2 of 4. One cell's values scatter about the glass's.", "atoms_in_the_cell": {"C": 72, "Si": 28}, "structure": {"method": "A learned potential's quench, last relaxed in r²SCAN+rVV10 by our DFT code.", "cubic_cell_side_angstrom": 10.801, "positions_angstrom": {"C": [[7.07, 3.31, 1.26], [3.0, 9.04, 7.07], [7.2, 9.49, 3.53], [9.27, 1.7, 6.43], [9.46, 4.89, 7.52], [9.06, 7.92, 3.39], [2.93, 3.95, 5.57], [8.92, 2.2, 5.24], [2.53, 8.6, 5.82], [9.5, 5.83, 4.72], [8.48, 2.93, 4.27], [4.18, 10.61, 8.34], [9.42, 7.38, 1.02], [6.79, 10.64, 1.36], [3.95, 2.97, 5.46], [6.34, 1.04, 1.94], [4.35, 5.81, 8.5], [2.28, 9.04, 3.5], [6.03, 8.78, 10.1], [2.09, 6.67, 4.32], [1.77, 5.31, 3.82], [4.77, 0.99, 8.62], [9.33, 2.37, 9.57], [5.54, 2.29, 10.54], [5.35, 1.09, 9.92], [9.82, 4.11, 1.6], [9.2, 8.4, 2.04], [6.28, 4.67, 9.99], [2.1, 1.26, 3.76], [1.34, 5.32, 2.4], [3.54, 6.82, 7.82], [2.07, 4.0, 4.38], [2.14, 7.65, 3.3], [8.13, 8.61, 4.29], [6.24, 2.27, 1.04], [6.08, 0.93, 3.32], [4.59, 2.09, 7.76], [5.35, 1.1, 5.5], [7.27, 4.46, 0.32], [1.27, 5.36, 9.35], [0.43, 6.32, 9.63], [2.9, 6.27, 6.66], [1.77, 7.82, 0.31], [2.49, 0.3, 4.95], [9.71, 10.35, 10.67], [9.6, 6.66, 3.58], [3.49, 8.16, 8.1], [1.76, 2.75, 3.61], [3.1, 4.84, 6.64], [5.42, 1.73, 4.24], [4.68, 3.33, 8.33], [6.51, 10.55, 4.11], [3.82, 4.48, 7.92], [6.09, 10.7, 5.48], [0.01, 0.6, 10.7], [5.02, 4.11, 3.52], [2.43, 9.92, 2.39], [2.12, 0.5, 2.52], [0.76, 7.61, 10.22], [4.78, 3.02, 4.3], [2.33, 9.62, 4.79], [8.13, 8.55, 5.67], [5.65, 5.07, 2.9], [2.44, 7.15, 5.62], [10.65, 1.85, 10.13], [5.32, 3.5, 9.72], [8.88, 7.78, 8.77], [3.37, 10.41, 7.18], [7.02, 9.38, 2.08], [3.17, 0.6, 6.18], [4.22, 1.76, 6.31], [7.19, 5.27, 3.07]], "Si": [[8.59, 0.54, 9.5], [2.68, 9.42, 0.55], [6.24, 7.96, 1.03], [0.91, 3.55, 1.97], [7.67, 6.16, 1.37], [9.53, 8.38, 6.96], [9.49, 5.9, 9.09], [4.24, 9.14, 9.51], [6.55, 10.57, 10.35], [4.52, 5.31, 10.4], [6.98, 9.59, 6.68], [9.09, 10.28, 1.74], [4.67, 6.3, 1.71], [1.45, 2.73, 10.62], [10.06, 6.15, 6.33], [2.58, 4.27, 9.43], [8.96, 0.02, 7.26], [6.27, 5.83, 8.47], [7.96, 4.85, 4.75], [6.99, 8.05, 8.64], [9.05, 4.05, 10.61], [7.53, 4.54, 7.03], [2.37, 6.72, 1.7], [9.16, 3.03, 7.76], [8.29, 3.62, 2.6], [9.88, 8.5, 10.23], [1.75, 0.68, 0.67], [10.3, 5.93, 2.02]]}}, "density": {"method": "It's an input.", "g_per_cm3": 2.18}, "pressure": {"method": "The static pressure at that density, in r²SCAN+rVV10 by our DFT code.", "known_error": "It was within 1.5 GPa of VASP's in 19 films. It depends on the quench, and isn't a prediction of a deposited film's stress.", "gpa": -3.0}, "thermal_conductivity": {"method": "Calculated by the harmonic theory of Allen and Feldman, in r²SCAN+rVV10 without spin, by our plane-wave PAW DFT code. That relaxed the cell's atoms again at its volume, to 0.003 eV/Å, and found its force constants by perturbation theory, at 500 eV and the k-point (¼, ¼, ¼). They were interpolated to 4×4×4 wavevectors. The long-ranged forces of the Born charges are left out in this cell, where the filled and empty levels at that k-point, which may be a defect's, lie within 0.5 eV, and the levels there are smeared by 0.05 eV. A mode's diffusivity sums its couplings to the others by the heat flux, and we gave that sum's delta function a Gaussian's standard deviation of 2 meV, which is four spacings of the lower half of the modes. The modes have Bose–Einstein statistics, and the structure is frozen at every temperature. Anharmonicity, the long free paths of sound waves, any electrons' heat and a film's interfaces are left out.", "known_error": "It failed its check, and can read far too low. For 17 films of silicon nitride, silicon and carbon at room temperature, it gave a median 0.7 of the measured value, and 0.4 to 1.0 for eight in ten. It told them apart no better than one constant does. Hydrogenated silicon came out at a third of the measured value, and a bulk diamond-like carbon at under a tenth. Three carbon films read 0.8 to 1.5 at room temperature, and 0.4 to 0.9 at 100 K.", "cautions": ["Some of these results are doubtful; see the notes after them."], "at_300_k_w_per_m_k": 1.09, "along_x_y_and_z_at_300_k_w_per_m_k": [0.552, 1.48, 1.23], "by_temperature_w_per_m_k": {"100 K": 0.427, "150 K": 0.662, "200 K": 0.845, "250 K": 0.984, "300 K": 1.09, "400 K": 1.23, "500 K": 1.31, "600 K": 1.37}, "notes_on_the_results": {"cautions": ["In this cell, halving or doubling the Gaussian changes the value at 100 K by 13%."]}}, "notes_on_the_results": {"remarks": ["2 of the 6 melts ended with crystallites or stacked layers, and are left out."]}, "run_times": ["r²SCAN+rVV10 relaxation, perturbation theory and Allen–Feldman sums in our DFT code (100 atoms): 441 s on 16 vCPUs (AMD EPYC)."]}